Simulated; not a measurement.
{"formula": "Sc5Hf3N8", "space_group": "R-3m", "property": "phonon spectrum", "method": {"name": "harmonic phonons by finite displacements in r²SCAN", "program": "The DFT code for the forces and phonopy 4.13 for the interpolation, with our own scripts for the force constants and sums", "known_error": "In our tests on crystals that r²SCAN makes metals without moments, the entropy at 298 K was typically 2% from the measured one and at worst 13% too low (13 crystals), the highest optical frequency at Γ, without any longitudinal shift, typically 4% and at worst 14% (14), and the zone's boundary wasn't tested."}, "notes": ["The force constants are from frozen waves at 4 distinct wavevectors, on a superlattice that is at least 12 Å across.", "The electrons are smeared by 0.15 eV, which weakens any anomaly that comes from the Fermi surface.", "The sums over the modes are given whether or not the crystal survives to each temperature, and leave out anharmonicity, thermal expansion and the electrons' part.", "The k-points can move a metal's low modes far: in our tests a denser mesh raised one by half in one metal, and made a large imaginary one real in another.", "An instability that the Fermi surface causes between the calculated wavevectors could be missed, as could a weak one to a uniform strain.", "The Debye temperature is that of a Debye spectrum with the same mean frequency, and can lie far from the usual one, which rests on the sound waves.", "The dispersion's lines are in the reciprocal axes of the conventional cell, and run from Γ up to the wave that doubles the primitive cell. A point with * is interpolated, which is least sure for the lowest branches, and can make a real mode imaginary.", "Wavevectors q are in the reciprocal axes of the conventional cell.", "The values leave out spin–orbit coupling."], "values": {"has_imaginary_modes": false, "highest_frequency_cm-1": 618, "optical_frequencies_at_gamma_cm-1": [131, 135, 135, 156, 156, 183, 183, 190, 217, 247, 247, 253, 272, 272, 301, 307, 307, 361, 383, 383, 385, 467, 467, 469, 479, 479, 480, 484, 484, 488, 488, 491, 502, 502, 503, 512, 513, 513, 528, 528, 532, 603, 618, 618, 618], "frequencies_at_zone_boundary_cm-1": {"q = (0, 0, 3/2)": [98, 98, 135, 146, 146, 156, 167, 167, 183, 183, 212, 252, 253, 253, 272, 276, 276, 277, 295, 307, 307, 342, 343, 343, 454, 454, 472, 476, 476, 482, 482, 496, 496, 500, 500, 506, 507, 508, 509, 512, 512, 526, 537, 537, 541, 558, 570, 570], "q = (1/2, 0, 1/2)": [108, 113, 126, 126, 143, 153, 157, 157, 183, 214, 216, 225, 262, 266, 271, 273, 276, 286, 302, 312, 323, 326, 332, 343, 460, 462, 464, 474, 478, 484, 486, 491, 491, 498, 498, 502, 502, 508, 510, 514, 514, 519, 544, 545, 551, 558, 558, 566], "q = (0, 1/2, 1)": [114, 129, 130, 131, 132, 144, 151, 159, 192, 206, 208, 209, 260, 267, 273, 277, 282, 291, 292, 299, 299, 318, 329, 329, 458, 459, 464, 468, 470, 472, 476, 477, 481, 484, 493, 494, 495, 497, 498, 503, 503, 507, 528, 540, 549, 560, 560, 561]}, "dispersion_cm-1": {"(ζ, 0, 0)": {"ζ = 0": [0, 0, 0, 131, 135, 135, 157, 157, 183, 183, 190, 217, 247, 247, 253, 272, 272, 301, 307, 307, 361, 383, 383, 385, 467, 467, 469, 479, 479, 480, 484, 484, 488, 488, 491, 502, 502, 503, 512, 513, 513, 528, 528, 532, 603, 618, 618, 618], "ζ = 3/4*": [97, 98, 134, 135, 136, 144, 158, 168, 194, 199, 203, 238, 242, 257, 263, 273, 282, 293, 298, 310, 318, 328, 346, 347, 453, 469, 469, 471, 473, 478, 481, 483, 486, 493, 495, 496, 503, 507, 509, 512, 520, 523, 539, 541, 552, 560, 566, 574], "ζ = 3/2": [114, 129, 130, 131, 132, 144, 151, 159, 192, 206, 208, 209, 260, 267, 273, 277, 282, 291, 292, 299, 299, 318, 329, 329, 458, 459, 464, 468, 470, 472, 476, 477, 481, 484, 493, 494, 495, 497, 498, 503, 503, 507, 528, 540, 549, 560, 560, 561]}, "(ζ, ζ, 0)": {"ζ = 0": [0, 0, 0, 131, 135, 135, 157, 157, 183, 183, 190, 217, 247, 247, 253, 272, 272, 301, 307, 307, 361, 383, 383, 385, 467, 467, 469, 479, 479, 480, 484, 484, 488, 488, 491, 502, 502, 503, 512, 513, 513, 528, 528, 532, 603, 618, 618, 618], "ζ = 1/3*": [116, 123, 128, 131, 136, 140, 158, 168, 175, 214, 222, 232, 235, 270, 271, 284, 289, 294, 297, 297, 310, 317, 320, 331, 457, 461, 467, 468, 471, 472, 477, 479, 488, 492, 497, 500, 502, 507, 508, 512, 514, 526, 527, 535, 543, 550, 553, 559], "ζ = 1/2": [114, 129, 130, 131, 132, 144, 151, 159, 192, 206, 208, 209, 260, 267, 273, 277, 282, 291, 292, 299, 299, 318, 329, 329, 458, 459, 464, 468, 470, 472, 476, 477, 481, 484, 493, 494, 495, 497, 498, 503, 503, 507, 528, 540, 549, 560, 560, 561]}, "(0, 0, ζ)": {"ζ = 0": [0, 0, 0, 131, 135, 135, 157, 157, 183, 183, 190, 217, 247, 247, 253, 272, 272, 301, 307, 307, 361, 383, 383, 385, 467, 467, 469, 479, 479, 480, 484, 484, 488, 488, 491, 502, 502, 503, 512, 513, 513, 528, 528, 532, 603, 618, 618, 618], "ζ = 3/4*": [69, 69, 105, 133, 141, 141, 161, 161, 184, 184, 200, 230, 250, 250, 253, 273, 273, 294, 305, 305, 342, 362, 366, 366, 461, 461, 476, 477, 477, 478, 484, 484, 491, 491, 496, 498, 498, 505, 510, 513, 513, 532, 532, 533, 579, 590, 597, 597], "ζ = 3/2": [98, 98, 135, 146, 146, 156, 167, 167, 183, 183, 212, 252, 253, 253, 272, 276, 276, 277, 295, 307, 307, 342, 343, 343, 454, 454, 472, 476, 476, 482, 482, 496, 496, 500, 500, 506, 507, 508, 509, 512, 512, 526, 537, 537, 541, 558, 570, 570]}}, "density_of_states": {"bin_width_cm-1": 40, "percent_of_modes": [0, 1, 3, 10, 5, 5, 9, 10, 6, 1, 0, 13, 22, 10, 4, 0]}, "mean_frequency_cm-1": 366, "mean_frequency_by_element_cm-1": {"Sc": 281, "Hf": 153, "N": 499}, "debye_temperature_of_the_mean_frequency_K": 703, "widest_gap_cm-1": 67, "branch_groups": [{"branches": 24, "range_cm-1": [0, 385], "kinetic_energy_percent": {"Sc": 61, "Hf": 37}}, {"branches": 24, "range_cm-1": [452, 618], "kinetic_energy_percent": {"N": 98}}], "zero_point_energy_meV_per_atom": 68.1, "vibrational_free_energy_meV_per_atom": {"50 K": 68, "100 K": 67, "200 K": 60, "298 K": 46, "600 K": -32, "1000 K": -192}, "vibrational_entropy_J_per_K_mol_atoms": {"50 K": 0.6, "100 K": 3.2, "200 K": 10.3, "298 K": 17.0, "600 K": 32.0, "1000 K": 44.1}, "isochoric_heat_capacity_J_per_K_mol_atoms": {"50 K": 1.8, "100 K": 6.3, "200 K": 14.5, "298 K": 19.0, "600 K": 23.2, "1000 K": 24.3}, "isochoric_specific_heat_at_298_K_J_per_g_K": 0.348, "mean_on_site_force_constant_N_per_m": {"Sc": 220, "Hf": 279, "N": 209}, "rms_displacement_along_one_axis_at_298_K_Å": {"Sc": 0.054, "Hf": 0.049, "N": 0.059}, "rms_displacement_along_one_axis_at_0_K_Å": {"Sc": 0.038, "Hf": 0.026, "N": 0.05}, "rms_displacement_by_axis_at_298_K_Å": {"Sc": {"c": 0.054, "perpendicular to c": 0.055}, "Hf": {"c": 0.05, "perpendicular to c": 0.049}, "N": {"c": 0.059, "perpendicular to c": 0.059}}}, "structure": {"cell": {"a": 6.371, "c": 15.608}, "sites": [["Sc", "3a", 0, 0, 0], ["Sc", "3b", 0, 0, 0.5], ["Sc", "9d", 0.5, 0, 0.5], ["Hf", "9e", 0.5, 0, 0], ["N", "6c", 0, 0, 0.2516], ["N", "18h", 0.1652, 0.8348, 0.5848]], "relaxed_in": "r²SCAN", "starting_structure": "a calculated one from the Alexandria database"}, "ground_state": {"method": "r²SCAN", "program": "dft", "energy_above_hull_meV_per_atom": 0, "magnetic_order": "none"}, "notes_on_the_results": {"notes": ["The zone's boundary is listed only where a wave doubles the cell. The softest mode there has 93% of its kinetic energy on Hf, and moves the atoms mostly perpendicular to c. Hf moves furthest."]}, "run_times": {"this_property": ["r²SCAN single point, 54 runs: from 24 s (16 atoms, 8×8×8 k-mesh) to 7.1 min (32 atoms, 256 k-points) on 16 vCPUs, summing to 2.2 h.", "phonopy, phonon spectrum and thermal properties from given force constants (16 atoms): 5 s on 4 vCPUs (AMD EPYC).", "phonopy, phonon density of states from given force constants (16 atoms): 5 s on 4 vCPUs (AMD EPYC).", "phonopy, phonon dispersion from given force constants (16 atoms): 4 s on 4 vCPUs (AMD EPYC).", "Together these used 35 vCPU-hours."]}}